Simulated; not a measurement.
{"formula": "C6H10AuCl", "space_group": "P4_1", "property": "electric field gradients and quadrupole couplings", "method": {"name": "r²SCAN+rVV10", "program": "dft", "known_error": "These runs use's own PAW data, which differ from the ground state's."}, "notes": ["The gradients are for atoms at rest. Vzz is the tensor's principal value of largest size. A coupling is the size of eQVzz/h, for the isotope's tabulated quadrupole moment Q (Stone, IAEA, INDC(NDS)-0833, 2021). A site's number counts its element's sites in the structure's order.", "Spin–orbit coupling is left out, which can move the gradients at and beside Au. In our tests it moved some heavy elements' by next to nothing, and Bi's in Bi₂Se₃ by over half.", "Our tests had no ²H. Where water or a CH₃, NH₃ or NH₄ group turns, a measured coupling is an average, and can be far smaller.", "The remaining notes are on the crystal's structure and ground state.", "In a crystal of molecules, the gap in r²SCAN+rVV10 was typically 35 to 45% narrower than by G₀W₀ in our tests.", "With spin–orbit coupling a gap in r²SCAN+rVV10 is usually too narrow, so it needn't be nearer the real one than the gap without."], "values": {"sites": {"Au": {"Vzz_1e21_V_per_m2": -46.8, "asymmetry": 0.79, "Vzz_axis": "towards a neighbouring Cl", "isotope": "197Au", "quadrupole_coupling_size_MHz": 620, "highest_NQR_line_MHz": 340}, "C1": {"Vzz_1e21_V_per_m2": -3.85, "asymmetry": 0.78}, "C2": {"Vzz_1e21_V_per_m2": -3.47, "asymmetry": 0.52}, "C3": {"Vzz_1e21_V_per_m2": 1.88, "asymmetry": 0.48}, "C4": {"Vzz_1e21_V_per_m2": 1.83, "asymmetry": 0.37}, "C5": {"Vzz_1e21_V_per_m2": 1.15, "asymmetry": 0.13}, "C6": {"Vzz_1e21_V_per_m2": 1.12, "asymmetry": 0.17}, "H1": {"Vzz_1e21_V_per_m2": 2.59, "asymmetry": 0.04, "isotope": "2H", "quadrupole_coupling_size_MHz": 0.179, "highest_NQR_line_MHz": 0.136}, "H2": {"Vzz_1e21_V_per_m2": 2.55, "asymmetry": 0.05, "isotope": "2H", "quadrupole_coupling_size_MHz": 0.176, "highest_NQR_line_MHz": 0.134}, "H3": {"Vzz_1e21_V_per_m2": 2.57, "asymmetry": 0.04, "isotope": "2H", "quadrupole_coupling_size_MHz": 0.178, "highest_NQR_line_MHz": 0.135}, "H4": {"Vzz_1e21_V_per_m2": 2.58, "asymmetry": 0.03, "isotope": "2H", "quadrupole_coupling_size_MHz": 0.178, "highest_NQR_line_MHz": 0.135}, "H5": {"Vzz_1e21_V_per_m2": 2.69, "asymmetry": 0.03, "isotope": "2H", "quadrupole_coupling_size_MHz": 0.186, "highest_NQR_line_MHz": 0.141}, "H6": {"Vzz_1e21_V_per_m2": 2.7, "asymmetry": 0.04, "isotope": "2H", "quadrupole_coupling_size_MHz": 0.187, "highest_NQR_line_MHz": 0.142}, "H7": {"Vzz_1e21_V_per_m2": 2.71, "asymmetry": 0.04, "isotope": "2H", "quadrupole_coupling_size_MHz": 0.187, "highest_NQR_line_MHz": 0.142}, "H8": {"Vzz_1e21_V_per_m2": 2.7, "asymmetry": 0.03, "isotope": "2H", "quadrupole_coupling_size_MHz": 0.187, "highest_NQR_line_MHz": 0.142}, "H9": {"Vzz_1e21_V_per_m2": 2.7, "asymmetry": 0.03, "isotope": "2H", "quadrupole_coupling_size_MHz": 0.187, "highest_NQR_line_MHz": 0.142}, "H10": {"Vzz_1e21_V_per_m2": 2.71, "asymmetry": 0.03, "isotope": "2H", "quadrupole_coupling_size_MHz": 0.188, "highest_NQR_line_MHz": 0.142}, "Cl": {"Vzz_1e21_V_per_m2": 17.4, "asymmetry": 0.16, "isotope": "35Cl", "quadrupole_coupling_size_MHz": 34.3, "highest_NQR_line_MHz": 17.2}}}, "structure": {"cell": {"a": 8.27, "c": 10.984}, "sites": [["Au", "4a", 0.0865, 0.1106, -0.0025], ["C", "4a", 0.024, 0.6684, 0.7777], ["C", "4a", 0.0821, 0.236, 0.3132], ["C", "4a", 0.1271, 0.5304, 0.7483], ["C", "4a", 0.1696, 0.7688, 0.1145], ["C", "4a", 0.2671, 0.5125, 0.8382], ["C", "4a", 0.3031, 0.6575, 0.1616], ["H", "4a", 0.0518, 0.4218, 0.7509], ["H", "4a", 0.0872, 0.8003, 0.1888], ["H", "4a", 0.0958, 0.7083, 0.0451], ["H", "4a", 0.1712, 0.5445, 0.655], ["H", "4a", 0.2215, 0.4776, 0.9276], ["H", "4a", 0.2485, 0.5485, 0.1995], ["H", "4a", 0.2829, 0.3721, 0.4833], ["H", "4a", 0.3329, 0.6261, 0.847], ["H", "4a", 0.3499, 0.4188, 0.8066], ["H", "4a", 0.377, 0.386, 0.3389], ["Cl", "4a", 0.1191, 0.7217, 0.4393]], "relaxed_in": "r²SCAN+rVV10", "starting_structure": "a measured one from the Crystallography Open Database"}, "ground_state": {"method": "r²SCAN+rVV10", "program": "dft", "energy_above_hull_meV_per_atom": 158, "magnetic_order": "none"}, "notes_on_the_results": {"notes": ["By Löwdin's projections in the DFT code, Au's d orbitals hold 9.56 electrons, and dxy + dx²−y² − (dxz + dyz)/2 − dz² is +0.31, with z along the axis of Vzz. These counts move charge from anions to cations, so they compare only between sites with like neighbours, and to about 0.03 electron. A positive imbalance makes Vzz more positive, but uneven p orbitals, which aren't counted, often outweigh it.", "The gradient at Au is less sure than the known error says. Those of linear gold(I) were 11 to 38% too small, and those of square-planar gold(III) up to 1.9 mm/s off, most of all where the measured one is near zero.", "The remaining notes are on the crystal's structure and ground state.", "Its volume ends 5% smaller than in the measured structure from which it began. The calculation leaves out thermal and zero-point expansion."]}, "run_times": {"this_property": ["r²SCAN+rVV10 single point with electric field gradients (72 atoms, 64 k-points): 3.1 min on 4 vCPUs (Intel Xeon).", "r²SCAN+rVV10 single point (72 atoms, 64 k-points): 39 s on 16 vCPUs (AMD EPYC).", "Together these used 23 vCPU-minutes."]}}